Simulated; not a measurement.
{"material": "amorphous SiO₂/largely crystalline HfO₂ with an oxide layer of 75% Y and 25% Eu", "family": "dipole layers between amorphous silica and largely crystalline hafnia", "design": {"dopant": "Y", "codopant": "Eu", "share": 25}, "added_cations_1e14_per_cm2": {"Eu": 1.81, "Y": 5.44}, "method": "Learned potentials made this structure. NEP89 quenched the two films, and PET-MAD relaxed them, and then, with every mass set to 25 u, melted the middle of the stack at 5000 K, held it at 3200 K for 4.5 ps, cooled it to 1400 K in 9 ps and then to 100 K, and relaxed it. r²SCAN in VASP at 420 eV (PAW, Γ point, dipole correction) then relaxed it for up to 12 steps, towards 0.12 eV/Å. Atoms tagged 0 stayed where the potentials put them, and those tagged 2 moved as one body. A threshold shift is the vacuum step of a blank, which is the same stack with a layer of HfO₂, less this stack's. The learned potential is poor for open 4f shells, so it melted Y in place of Eu, and only the DFT relaxation tells the two apart. There Eu is trivalent, with its 4f electrons held in the core, so their levels are left out of the gap. Our DFT code has no PAW file of Eu, Gd or Yb with 4f in the core, so VASP calculated these cells. The undoped ones are our DFT code's.", "check_against_measurements": "This method missed its check: for six elements, differences between mean shifts were 0.32 V off, where 0.25 was allowed and predicting no change gives 0.44. That supports a large change's direction, and not its size. The other quantities are unchecked. No measured shift was compared for Eu. Measured with Y alone, in other stacks: −0.14 V for 0.1 nm of its oxide, and −0.22 V for 0.7 nm (Zheng et al., IEEE Transactions on Electron Devices, 2022).", "limits": "There is no silicon channel, gate metal or fixed charge, and the layer was put at the interface by hand. The potentials have no explicit long-range electrostatics. PET-MAD's energies favour large dipoles more than r²SCAN's do, so it probably exaggerates differences between layers. The slab's free faces can set its gap. The melt's height is fixed by an assumed volume for each oxide, which the added thickness mostly repeats.", "note": "This is one small glass. Its step scatters from glass to glass by 0.6 to 1.2 V, depending on the layer, so only the mean of many is a prediction. A state's shares are of its weight inside VASP's PAW spheres, and another division would give other shares.", "zero_of_the_shifts": "The blank only adds HfO₂ to HfO₂, which should shift nothing, yet its vacuum step lies 0.26 ± 0.05 V from that of the stack with no layer, for an unknown cause. So the zero of these shifts is unsure by about that much, and those from the blank were mostly more negative than the measured ones.", "threshold_shift_of_all_cells_V": {"mean": -0.601, "standard_error": 0.073, "cells": 128, "mean_from_the_stack_with_no_layer": -0.336}, "r2SCAN": {"vacuum_step_hafnia_less_silica_eV": -1.829, "slab_gap_eV": 3.692, "highest_filled_state_shares": {"Si": 0.0, "O": 0.89, "Hf": 0.01, "Y": 0.1, "Eu": 0.0}, "lowest_empty_state_shares": {"Si": 0.0, "O": 0.12, "Hf": 0.88, "Y": 0.0, "Eu": 0.0}, "threshold_shift_V": 0.35, "largest_force_left_eV_per_angstrom": 0.098, "dopants": {"Eu": {"effective_coordination_number": 5.13, "oxygen_bond_angstrom": 2.282, "share_of_its_oxygens_on_Si": 0.67, "share_of_its_oxygens_on_Hf": 0.5}, "Y": {"effective_coordination_number": 5.02, "oxygen_bond_angstrom": 2.249, "share_of_its_oxygens_on_Si": 0.69, "share_of_its_oxygens_on_Hf": 0.46}}, "Si_O_Si_bridges": 37, "oxygens_on_one_Si": 22, "O_O_bonds": 0}, "structure_from_the_learned_potentials": {"cell_angstrom": [10.5, 10.5, 29.0], "elements": "Si O Si O O O O O O Si O O Si O O O Si O O O Si O O O Si O O O O O Si O Si Si Si Si Si Si O O O O O Si Si O O O Si O O Si O Si Si O O Si O Si O O O O Si O O O O O Si O O Hf O O O O O O O O Hf Hf O Hf O O Hf O O O O O O O O O Hf Hf Hf Hf Hf Hf Hf O Hf O O O O O Hf Hf Hf Hf O O O Hf O O O Hf O O O Hf O O O O O Hf Hf O O O O Hf O Hf O O Y Y Y O O O O Y O O Eu Y Eu O Y O O O O O", "tags": "00101001100001000111111100000101000011100011011011010110011001000110111021122122111211212121211222121211122111121121221122221122221212211212122111111111111111111111", "positions_angstrom": [[4.132, 8.754, 5.799], [2.688, 8.373, 5.098], [1.869, 0.198, 14.975], [7.721, 10.191, 6.161], [0.775, 7.086, 16.392], [3.812, 10.216, 6.407], [1.936, 1.716, 5.918], [4.133, 2.678, 10.178], [3.643, 10.366, 17.775], [5.612, 3.394, 6.511], [0.353, 2.418, 8.008], [10.269, 0.332, 6.514], [8.254, 7.881, 8.335], [0.521, 4.726, 11.863], [8.756, 3.938, 7.77], [3.432, 5.638, 8.218], [9.342, 2.672, 8.601], [1.996, 1.664, 10.947], [2.672, 6.17, 12.207], [6.672, 2.726, 10.442], [3.58, 8.922, 10.973], [5.292, 4.933, 10.453], [7.967, 4.785, 11.67], [1.531, 6.059, 9.781], [0.407, 1.832, 6.469], [3.043, 1.366, 8.187], [9.001, 9.326, 8.318], [4.945, 4.82, 6.088], [0.233, 7.231, 5.419], [2.266, 8.896, 12.002], [9.237, 6.753, 5.858], [3.363, 7.964, 9.684], [8.638, 3.799, 6.143], [2.546, 6.866, 8.843], [3.883, 5.871, 6.663], [1.753, 7.31, 5.945], [1.232, 6.036, 11.378], [8.001, 3.217, 11.215], [3.798, 10.428, 10.348], [9.83, 2.774, 5.642], [2.514, 5.866, 5.767], [5.71, 3.415, 8.116], [9.237, 2.904, 10.18], [1.785, 1.931, 12.573], [7.04, 8.724, 5.942], [8.193, 2.419, 12.608], [2.137, 0.561, 13.42], [8.46, 1.379, 8.123], [5.468, 3.493, 9.698], [9.117, 8.575, 15.81], [4.424, 7.41, 6.688], [10.258, 7.496, 15.209], [5.634, 8.903, 5.137], [5.43, 5.205, 14.853], [0.655, 8.632, 12.403], [9.16, 6.843, 7.48], [8.917, 5.226, 5.43], [3.191, 1.361, 9.852], [0.244, 7.329, 11.562], [3.354, 1.25, 6.619], [6.888, 8.104, 7.463], [7.81, 7.371, 9.782], [7.098, 3.296, 5.846], [4.581, 2.198, 6.107], [8.854, 0.055, 7.273], [2.771, 3.045, 13.235], [5.262, 1.183, 16.06], [1.863, 7.658, 7.564], [5.598, 5.871, 13.324], [3.788, 5.462, 15.002], [3.914, 1.212, 16.89], [8.114, 7.74, 5.195], [9.21, 1.568, 23.848], [6.822, 2.51, 15.838], [9.375, 6.19, 14.828], [6.401, 1.566, 23.898], [9.211, 5.071, 23.846], [8.652, 6.228, 17.758], [1.471, 3.317, 22.087], [3.966, 8.567, 23.849], [8.023, 8.461, 20.266], [10.433, 5.006, 19.987], [9.811, 4.804, 16.48], [0.005, 10.315, 23.475], [8.463, 3.725, 15.386], [4.681, 6.694, 19.737], [3.961, 1.573, 23.844], [7.922, 5.041, 20.163], [7.838, 1.568, 22.375], [6.172, 6.8, 18.438], [4.002, 6.816, 21.889], [7.263, 9.735, 17.603], [9.217, 8.569, 23.849], [0.637, 8.091, 13.968], [5.344, 4.703, 19.565], [3.958, 5.071, 23.85], [6.4, 5.066, 23.9], [3.996, 3.324, 21.889], [6.996, 4.904, 18.252], [5.255, 6.817, 23.475], [9.136, 6.758, 19.72], [2.59, 5.068, 22.373], [9.29, 10.286, 16.862], [1.529, 5.715, 19.019], [3.954, 10.252, 19.793], [6.721, 3.318, 22.086], [0.008, 6.817, 23.471], [0.352, 1.791, 19.885], [2.254, 9.175, 20.041], [7.966, 1.653, 20.281], [5.491, 1.147, 19.605], [9.247, 3.316, 21.892], [9.418, 3.137, 19.833], [0.434, 10.382, 19.83], [7.838, 5.068, 22.375], [4.419, 2.882, 19.66], [9.25, 10.316, 21.891], [1.151, 5.068, 23.896], [0.582, 4.132, 15.051], [7.215, 10.251, 19.525], [1.151, 1.566, 23.902], [6.407, 8.569, 23.901], [6.724, 10.316, 22.083], [5.25, 3.318, 23.473], [2.599, 1.41, 15.864], [6.361, 3.133, 17.619], [6.726, 6.819, 22.088], [5.258, 10.316, 23.473], [1.474, 10.318, 22.087], [4.001, 10.314, 21.892], [5.56, 3.586, 14.606], [9.251, 6.819, 21.889], [2.972, 1.557, 20.291], [2.593, 8.569, 22.375], [2.587, 1.568, 22.376], [0.729, 10.15, 17.837], [2.894, 5.029, 20.264], [1.477, 6.819, 22.081], [0.405, 7.458, 19.152], [0.001, 3.316, 23.475], [1.216, 4.525, 17.488], [7.842, 8.568, 22.376], [1.158, 8.566, 23.898], [3.209, 6.929, 18.447], [2.495, 3.775, 15.73], [6.875, 7.783, 16.524], [3.786, 7.749, 13.897], [10.128, 9.825, 12.274], [0.264, 2.264, 12.966], [3.678, 2.609, 17.766], [6.37, 5.575, 16.117], [3.994, 4.509, 12.332], [5.261, 8.765, 19.912], [9.151, 10.389, 18.928], [6.621, 6.514, 11.275], [9.342, 0.805, 13.567], [2.123, 8.565, 17.422], [2.594, 9.303, 15.341], [9.62, 4.255, 13.376], [0.265, 0.269, 15.287], [8.92, 3.66, 17.985], [8.22, 0.976, 15.629], [5.336, 8.093, 15.189], [4.79, 8.305, 11.86]]}, "structure_after_r2SCAN": {"cell_angstrom": [10.5, 10.5, 29.0], "elements": "Si O Si O O O O O O Si O O Si O O O Si O O O Si O O O Si O O O O O Si O Si Si Si Si Si Si O O O O O Si Si O O O Si O O Si O Si Si O O Si O Si O O O O Si O O O O O Si O O Hf O O O O O O O O Hf Hf O Hf O O Hf O O O O O O O O O Hf Hf Hf Hf Hf Hf Hf O Hf O O O O O Hf Hf Hf Hf O O O Hf O O O Hf O O O Hf O O O O O Hf Hf O O O O Hf O Hf O O Y Y Y O O O O Y O O Eu Y Eu O Y O O O O O", "tags": "00101001100001000111111100000101000011100011011011010110011001000110111021122122111211212121211222121211122111121121221122221122221212211212122111111111111111111111", "positions_angstrom": [[4.132, 8.754, 5.799], [2.688, 8.373, 5.098], [1.985, 0.145, 14.756], [7.721, 10.191, 6.161], [0.876, 6.959, 16.16], [3.812, 10.216, 6.407], [1.936, 1.716, 5.918], [4.126, 2.677, 10.187], [3.902, 10.324, 17.484], [5.612, 3.394, 6.511], [0.353, 2.418, 8.008], [10.269, 0.332, 6.514], [8.254, 7.881, 8.335], [0.684, 4.545, 11.749], [8.756, 3.938, 7.77], [3.432, 5.638, 8.218], [9.342, 2.672, 8.601], [1.949, 1.668, 10.827], [2.76, 6.101, 12.16], [6.642, 2.678, 10.431], [3.607, 8.93, 10.88], [5.307, 4.918, 10.416], [7.963, 4.734, 11.635], [1.524, 6.088, 9.766], [0.407, 1.832, 6.469], [3.043, 1.366, 8.187], [9.001, 9.326, 8.318], [4.945, 4.82, 6.088], [0.233, 7.231, 5.419], [2.237, 8.829, 11.796], [9.237, 6.753, 5.858], [3.455, 7.95, 9.604], [8.638, 3.799, 6.143], [2.546, 6.866, 8.843], [3.883, 5.871, 6.663], [1.753, 7.31, 5.945], [1.309, 5.93, 11.363], [7.968, 3.164, 11.201], [3.824, 10.446, 10.306], [9.83, 2.774, 5.642], [2.514, 5.866, 5.767], [5.71, 3.415, 8.116], [9.219, 2.869, 10.184], [1.791, 1.914, 12.444], [7.04, 8.724, 5.942], [8.161, 2.354, 12.59], [2.201, 0.509, 13.198], [8.46, 1.379, 8.123], [5.46, 3.473, 9.683], [9.253, 8.566, 15.642], [4.424, 7.41, 6.688], [10.354, 7.476, 15.02], [5.634, 8.903, 5.137], [5.509, 5.217, 14.75], [0.667, 8.563, 12.252], [9.16, 6.843, 7.48], [8.917, 5.226, 5.43], [3.191, 1.365, 9.818], [0.236, 7.138, 11.634], [3.354, 1.25, 6.619], [6.888, 8.104, 7.463], [7.894, 7.399, 9.797], [7.098, 3.296, 5.846], [4.581, 2.198, 6.107], [8.854, 0.055, 7.273], [2.802, 2.988, 13.141], [5.436, 1.172, 15.698], [1.863, 7.658, 7.564], [5.619, 5.934, 13.25], [3.874, 5.434, 14.945], [4.12, 1.165, 16.584], [8.114, 7.74, 5.195], [9.523, 1.539, 23.539], [6.982, 2.518, 15.55], [9.474, 6.188, 14.589], [6.714, 1.537, 23.59], [9.524, 5.042, 23.537], [8.865, 6.215, 17.503], [1.784, 3.288, 21.778], [4.279, 8.538, 23.54], [8.316, 8.432, 19.983], [10.696, 4.982, 19.736], [10.021, 4.829, 16.269], [0.318, 10.286, 23.166], [8.572, 3.784, 15.23], [4.952, 6.643, 19.476], [4.274, 1.544, 23.535], [8.201, 5.014, 19.894], [8.151, 1.539, 22.067], [6.468, 6.771, 18.248], [4.315, 6.787, 21.581], [7.473, 9.728, 17.39], [9.53, 8.54, 23.54], [0.727, 8.181, 13.853], [5.614, 4.656, 19.289], [4.271, 5.042, 23.541], [6.713, 5.037, 23.591], [4.309, 3.295, 21.581], [7.232, 4.853, 17.984], [5.568, 6.788, 23.166], [9.4, 6.72, 19.435], [2.903, 5.04, 22.065], [9.47, 10.299, 16.646], [1.793, 5.651, 18.779], [4.23, 10.215, 19.484], [7.034, 3.289, 21.777], [0.321, 6.788, 23.162], [0.628, 1.788, 19.582], [2.516, 9.162, 19.732], [8.247, 1.653, 20.0], [5.766, 1.096, 19.316], [9.56, 3.287, 21.583], [9.698, 3.128, 19.553], [0.687, 10.387, 19.564], [8.151, 5.039, 22.066], [4.715, 2.835, 19.333], [9.563, 10.287, 21.582], [1.464, 5.039, 23.588], [0.709, 4.12, 14.846], [7.479, 10.236, 19.29], [1.464, 1.537, 23.594], [6.72, 8.54, 23.592], [7.037, 10.288, 21.774], [5.563, 3.289, 23.164], [2.755, 1.342, 15.628], [6.571, 3.073, 17.365], [7.039, 6.79, 21.78], [5.571, 10.287, 23.165], [1.787, 10.289, 21.778], [4.314, 10.285, 21.583], [5.643, 3.618, 14.376], [9.564, 6.79, 21.58], [3.276, 1.52, 19.995], [2.906, 8.54, 22.066], [2.9, 1.539, 22.067], [0.94, 10.13, 17.594], [3.175, 4.962, 19.986], [1.79, 6.79, 21.772], [0.673, 7.395, 18.869], [0.314, 3.287, 23.166], [1.416, 4.468, 17.277], [8.156, 8.539, 22.068], [1.47, 8.537, 23.589], [3.473, 6.847, 18.212], [2.617, 3.694, 15.527], [7.051, 7.773, 16.344], [3.884, 7.699, 13.771], [10.11, 9.721, 12.05], [0.271, 2.184, 12.871], [3.916, 2.557, 17.478], [6.493, 5.541, 15.982], [4.095, 4.417, 12.301], [5.497, 8.713, 19.66], [9.391, 10.393, 18.69], [6.62, 6.546, 11.237], [9.369, 0.697, 13.379], [2.32, 8.479, 17.202], [2.741, 9.264, 15.1], [9.694, 4.211, 13.231], [0.389, 0.234, 15.092], [9.145, 3.655, 17.743], [8.38, 0.99, 15.444], [5.434, 8.026, 15.091], [4.816, 8.358, 11.8]]}, "run_times": ["melt and quench of 2 cells with the learned potential PET-MAD, 64 runs (164 atoms): 2,312 to 5,777 s each on 4 vCPUs (AMD EPYC, Intel Xeon).", "r²SCAN relaxation in VASP, 128 runs (164 atoms): 1,114 to 4,416 s each on 16 vCPUs (AMD EPYC, Intel Xeon).", "HSE06 single point in VASP, 4 runs (164 atoms): 1,417 to 2,151 s each on 16 vCPUs (AMD EPYC)."]}